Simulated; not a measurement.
{"formula": "Na2LaBiO4", "space_group": "P2/m", "property": "refractive index and optical absorption", "method": {"name": "r²SCAN with spin–orbit coupling, by independent particles, with the shift that would give HSE06's gap without the coupling, and without excitons, local fields or phonons", "program": "dft", "known_error": "In our tests it missed 15 measured gaps of compounds of Tl, Pb or Bi by 0.4 eV on average, mostly too low, and eight refractive indices were 4% too high."}, "notes": ["Each transition is smeared by 0.1 eV, which limits how well an onset is placed.", "r²SCAN misplaces the f levels of La, so the transitions from or to them are unreliable.", "The remaining notes are on the crystal's structure and ground state.", "With spin–orbit coupling a gap in r²SCAN is usually too narrow, so it needn't be nearer the real one than the gap without."], "caution": "Some of these results are doubtful; see the notes after them.", "structure": {"cell": {"a": 5.941, "b": 3.596, "c": 6.188, "beta": 110.05}, "sites": [["Na", "1a", 0, 0, 0], ["Na", "1f", 0, 0.5, 0.5], ["La", "1e", 0.5, 0.5, 0], ["Bi", "1g", 0.5, 0, 0.5], ["O", "2m", 0.2767, 0, 0.7576], ["O", "2n", 0.2704, 0.5, 0.2585]], "relaxed_in": "r²SCAN", "starting_structure": "a calculated one from the Alexandria database"}, "values": {"refractive_index_at_long_wavelengths": 2.15, "electronic_permittivity": 4.63, "refractive_index_at_589_nm": 2.26, "refractive_index_at_589_nm_by_polarisation": {"perpendicular to the bc plane": 2.13, "along b": 2.32, "along c": 2.33}, "birefringence_at_long_wavelengths": 0.173, "birefringence_at_589_nm": 0.201, "abbe_number": null, "onset_of_direct_absorption_at_1_per_μm_eV": 2.93, "onset_above_band_gap_eV": 0.53, "onset_of_direct_absorption_at_10_per_μm_eV": 3.8, "direct_absorption_at_589_nm_per_μm": 0, "efficiency_of_an_ideal_solar_cell_0.5_μm_thick_by_direct_absorption_percent": 4.2}, "ground_state": {"method": "r²SCAN", "program": "dft", "energy_above_hull_meV_per_atom": 87, "magnetic_order": "none"}, "notes_on_the_results": {"notes": ["Every transition is moved up by 0.59 eV, which without the coupling would make the least direct gap 3.25 eV, as in HSE06. The coupling narrows r²SCAN's least direct gap by 0.36 eV, to 2.30 eV, which the shift makes 2.89 eV. It narrows r²SCAN's band gap by 0.36 eV, and the same change turns the 2.76 eV in HSE06 into 2.40 eV.", "Some polarisation reaches 1 per μm at 2.89 eV, and at 3.27 eV all of them do, a spread of 0.38 eV. The first polarisation lies perpendicular to the ab plane and the last along b, 90° apart.", "Up to 10 eV, the mean ε₂, smoothed by 0.1 eV, has peaks of 3.6 at 4.1 eV, 5.9 at 5.6 eV and 7.0 at 6.9 eV.", "The mean index rises by 0.1001 from 656 to 486 nm, for an Abbe number of 12.6, which doesn't count, since with phonons the crystal would absorb some of that light across its indirect gap.", "Sunlight (AM1.5G) offers 7.6 mA/cm² above the band gap of 2.40 eV, of which a film 500 nm thick on a mirror, with no reflection at its front, absorbs 2.2 by direct transitions. With only the radiative loss of a perfect absorber with that gap, a film's efficiency would be 4.2%. With so indirect a gap a real film also absorbs with a phonon's help, as silicon does, and could be far more efficient.", "Without the coupling, by the same functional and shift, absorption would reach 1 per μm at 3.30 eV, which is 0.54 eV above its band gap of 2.76 eV; the spread between polarisations would be 1.00 eV; the index at 589 nm would be 2.19; the Abbe number would be 17.9; a film's efficiency would be 1.8%.", "The remaining notes are on the crystal's structure and ground state.", "Without spin–orbit coupling, a wide gap in r²SCAN of an oxide of Bi is typically within about 10% of the measured edge of absorption."]}, "run_times": {"this_property": ["r²SCAN single point (8 atoms, 80 k-points): 7 s on 4 vCPUs (Intel Xeon).", "HSE06 single point with band energies (8 atoms, 80 k-points, bands at 5 k-points): 15 s on 16 vCPUs (Intel Xeon).", "r²SCAN+SOC single point with band energies (8 atoms, 80 k-points, with a search for the band edges over many further k-points): 7 s on 16 vCPUs (Intel Xeon).", "r²SCAN+SOC single point with independent-particle optics (8 atoms, 250 k-points, 6,750-point k-mesh for the optics, 146 bands): 7.6 min on 16 vCPUs (Intel Xeon).", "r²SCAN single point with independent-particle optics (8 atoms, 250 k-points, 6,750-point k-mesh for the optics, 73 bands): 99 s on 16 vCPUs (Intel Xeon).", "r²SCAN single point with independent-particle optics (8 atoms, 140 k-points, 70-point k-mesh for the optics, 73 bands, k·p interpolation between the k-points): 23 s on 4 vCPUs (Intel Xeon).", "Together these used 2.6 vCPU-hours."]}}